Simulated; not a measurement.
{"formula": "Li4Th3Sn4", "space_group": "Immm", "property": "relaxed structure and formation energy", "method": {"name": "r²SCAN", "program": "our DFT code", "known_error": "On alloys and other crystals with few anions or none in our tests, it missed measured formation enthalpies by 0.05 eV per atom and volumes by 1.5% on average. Its competing phases and elements may have used any of our builds. Put on one zero, their energies agreed within 0.13 meV per atom in nine of ten, but about one magnetic run in fifty ended in another state."}, "notes": ["A learned potential took the relaxation's first steps, and DFT finished it. No distortion of lower symmetry was looked for, except any that an order of spins or orbitals brings, so the crystal may be unstable against one.", "The values with spin–orbit coupling rest on a further run, with no atom moved. All the others leave it out. In our tests on ThN and ThTe, the coupling raised the formation energy by 0.01 eV per atom in our DFT code, but by 0.06 and 0.03 in VASP.", "The hull is built from a list of measured and predicted phases of these elements, in the same method. Most of those were relaxed by a learned potential and then loosely by DFT, which in a few left the potential's cell as it was.", "In our tests the cohesive energies of Th to Cm missed by up to 1 eV per atom.", "The states at the Fermi level are averaged over about 0.1 eV.", "A label such as Th1 counts that element's sites, in the structure's order.", "The formation energy is relative to bcc Li, fcc Th and grey Sn.", "Our list of phases has no other structure of this formula, so none was compared.", "r²SCAN puts grey tin, the reference for Sn, about 0.1 eV per atom too far below white tin, the metal (against the real difference in Mehl et al., arXiv:2010.07168). So a metal's formation energy can be about 0.1 eV too high for each Sn atom, as our fit to measured intermetallics also finds, with a wide scatter. That changes its energy above the hull only where elemental Sn is a competing phase.", "Thorium has no stable isotope, so this crystal is radioactive."], "structure": {"cell": {"a": 4.716, "b": 7.244, "c": 15.27}, "sites": [["Li", "8l", 0, 0.3148, 0.3283], ["Th", "2a", 0, 0, 0], ["Th", "4j", 0.5, 0, 0.3736], ["Sn", "4h", 0, 0.2013, 0.5], ["Sn", "4i", 0, 0, 0.2157]], "relaxed_in": "r²SCAN", "before_relaxation": {"source": "a calculated one from the Alexandria database", "space_group": "Immm", "cell": {"a": 4.74, "b": 7.196, "c": 15.268}, "sites": [["Li", "8l", 0, 0.3156, 0.3288], ["Th", "2a", 0, 0, 0], ["Th", "4j", 0.5, 0, 0.374], ["Sn", "4h", 0, 0.2022, 0.5], ["Sn", "4i", 0, 0, 0.2161]]}}, "values": {"formation_energy_eV_per_atom": -0.59, "energy_above_hull_meV_per_atom": 0, "cohesive_energy_eV_per_atom": 3.97, "band_gap_eV": 0.0, "states_at_fermi_level_per_eV_per_atom": 0.37, "unenhanced_sommerfeld_coefficient_mJ_per_K2_per_mol_of_atoms": 0.88, "density_g_per_cm3": 7.63, "volume_Å3_per_atom": 23.71, "magnetic_order": "none", "formation_energy_with_spin_orbit_eV_per_atom": -0.596, "band_gap_with_spin_orbit_eV": 0.0, "states_at_fermi_level_with_spin_orbit_per_eV_per_atom": 0.39, "dimensions_of_bonding": 3, "is_polar": false, "nearest_neighbours_Å": {"Li–Li": 2.68, "Li–Sn": 2.75, "Th–Sn": 3.2, "Li–Th": 3.35}, "neighbours": {"Li": "1 Li at 2.68 Å, 4 Sn (1 at 2.75, 2 at 2.80 and 1 at 2.86 Å) and 3 Th (2 at 3.35 and 1 at 3.36 Å)", "Th1": "6 Sn (4 at 3.20 and 2 at 3.29 Å), 8 Li at 3.77 Å and 4 Th at 4.10 Å", "Th2": "6 Li (4 at 3.35 and 2 at 3.36 Å), 8 Sn (2 at 3.37, 4 at 3.38 and 2 at 3.87 Å) and 3 Th (1 at 3.86 and 2 at 4.10 Å)", "Sn1": "2 Li at 2.75 Å, 1 Sn at 2.92 Å and 6 Th (2 at 3.20 and 4 at 3.38 Å)", "Sn2": "6 Li (4 at 2.80 and 2 at 2.86 Å) and 5 Th (1 at 3.29, 2 at 3.37 and 2 at 3.87 Å)"}, "lowest_mixture_of_other_formulas": [{"formula": "Li8Sn3", "space_group": "R-3m", "share_of_atoms": 0.5, "formation_energy_eV_per_atom": -0.439, "structure_is_by_analogy": true}, {"formula": "Th5Sn4", "space_group": "P6_3/mcm", "share_of_atoms": 0.409, "formation_energy_eV_per_atom": -0.664, "structure_is_from": "the Materials Project"}, {"formula": "ThSn", "space_group": "Pbcm", "share_of_atoms": 0.091, "formation_energy_eV_per_atom": -0.648, "structure_is_by_analogy": true}], "energy_above_that_mixture_meV_per_atom": -40}, "notes_on_the_results": {"notes": ["The relaxed crystal is itself among the listed phases, one from Alexandria.", "No lower state came from starting with parallel or opposed spins."]}, "run_times": {"relaxation_and_ground_state": ["The learned potential PET-MAD, first guess at the structure, which DFT may not use (11 atoms): 15 s on 4 vCPUs (AMD EPYC).", "Our DFT code, r²SCAN single point, 7 runs (11 atoms): from 11 s (135 k-points, light settings) to 44 s (135 k-points, spin-polarised, light settings) on 4 vCPUs (Intel Xeon), summing to 3.2 min.", "Our DFT code, r²SCAN single point, 4 runs: from 11 s to 16 s (both of those: 22 atoms, 64 k-points, spin-polarised, light settings) on 16 vCPUs (Intel Xeon), summing to 57 s.", "Our DFT code, r²SCAN relaxation (11 atoms, 135 k-points, 5 steps): 12 s on 16 vCPUs (Intel Xeon).", "Our DFT code, r²SCAN single point with band energies (11 atoms, 200 k-points, bands at 175 k-points): 14 s on 16 vCPUs (Intel Xeon).", "Our DFT code, r²SCAN single point with density of states (11 atoms, 72 k-points, 576-point k-mesh for the density of states): 14 s on 16 vCPUs (Intel Xeon).", "Our DFT code, r²SCAN+SOC single point with density of states (11 atoms, 72 k-points, 576-point k-mesh for the density of states): 23 s on 16 vCPUs (Intel Xeon).", "Together these used 46 vCPU-minutes."]}}